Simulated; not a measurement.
{"material": "amorphous Be₀.₉Hf₀.₁O₁.₁ on GaN", "family": "amorphous insulators on GaN and silicon carbide", "design": {"channel": "GaN", "host": "Be", "guest": "Hf", "share": 0.1, "nitrogen": 0}, "what": "one cell of amorphous Be₀.₉Hf₀.₁O₁.₁", "formula": "Be60Hf7O74", "method": "Quenched from the melt with the learned potential PET-MAD, which also gave the vibrations, and relaxed with its cell in r²SCAN (our DFT code). The gap with vibrations is from one snapshot, so its difference from the gap at rest is noisy. A gap is at Γ. It passes over one filled level for every 20 anions, and up to as many empty ones that are spread over fewer than ten atoms. The optical permittivity is from r²SCAN in VASP.", "check_against_measurements": {"summary": "Barriers for holes were compared with 18 photoemission values from three groups, mostly of simple oxides on GaN. A change of insulator within one group's values was 0.63 eV off, against 1.03 eV for predicting no change, but among the metal oxides alone it was hardly better than predicting no change. Barriers for electrons failed the same check (1.6 eV off, no better than no change), and oxynitrides, the interface's own dipole and the other properties are unchecked.", "properties": {"barrier for holes": {"bar": "missed, with an error in a change of 0.63 eV, where 0.5 was allowed and predicting no change gives 1.03", "least_change_taken_as_resolved": "0.65 eV"}}, "failed": {"barrier for electrons": "an error in a change of 1.63 eV, against a bar of 0.50 and 1.60 for predicting no change"}}, "known_limit": "Against 12 measured cases on GaN and SiC, ten of this method's conduction edges were within about 0.8 eV, as often high as low. MgO's was about 3 eV too low, and that of an oxide of Al and Ti 1.5 eV too high. So a change in the barrier for electrons between insulators was no better than predicting none.", "caveats": ["By our own rule, a cell is partly crystallised if its cations' strongest Bragg peak is over half a perfect crystal's. Glassy ones have 0.15 to 0.4 of it, and some lie between.", "The hybrid's gaps of these glasses can miss those of real films by about 2 eV either way. Silica's is 9.9 eV against a measured 8.9 (Afanas'ev and Stesmans, 2000), and MgO's barriers on GaN are 2.3 eV for holes and 0.1 for electrons, against a measured 1.2 and 2.8 (Supardan and colleagues, 2019)."], "quench_ps": 14.7, "partly_crystallised": false, "density_g_cm3": 3.654, "optical_permittivity_zz": 2.883, "gap_ev": {"r2scan": 5.361, "hse06": 6.535, "dielectric_dependent_pbe0": 7.854, "dielectric_dependent_pbe0_with_vibrations": 7.963}, "cations": {"Be": {"anions_around": 3.467, "median_bond_angstrom": 1.591}, "Hf": {"anions_around": 6.143, "median_bond_angstrom": 2.081}}, "largest_force_left_ev_angstrom": 0.04, "structure_from_learned_potential": {"lattice_angstrom": [[11.087, 0.0, 0.0], [0.0, 11.087, 0.0], [0.0, 0.0, 11.087]], "sites_fractional": [["O", 0.6009, 0.5149, 0.1217], ["Be", 0.2161, 0.2285, 0.7849], ["Be", 0.0707, 0.8765, 0.9113], ["Be", 0.441, 0.0027, 0.162], ["Be", 0.8818, 0.8913, 0.2862], ["Be", 0.3485, 0.1607, 0.9759], ["Be", 0.3026, 0.4754, 0.9246], ["Be", 0.8541, 0.3486, 0.6773], ["O", 0.874, 0.3731, 0.825], ["O", 0.8543, 0.5922, 0.7253], ["O", 0.1374, 0.7894, 0.3933], ["O", 0.4602, 0.883, 0.0756], ["O", 0.2272, 0.1716, 0.9093], ["O", 0.714, 0.2075, 0.9084], ["Be", 0.1871, 0.7354, 0.694], ["Be", 0.4236, 0.8559, 0.3651], ["Be", 0.8274, 0.5218, 0.0659], ["Be", 0.567, 0.9827, 0.0097], ["O", 0.2632, 0.1364, 0.3245], ["O", 0.4299, 0.9765, 0.3022], ["Be", 0.9415, 0.4513, 0.2724], ["Be", 0.7731, 0.6274, 0.8344], ["O", 0.4599, 0.8257, 0.4973], ["O", 0.0927, 0.6429, 0.6512], ["Be", 0.3453, 0.8116, 0.1482], ["Be", 0.9344, 0.6729, 0.6324], ["O", 0.3823, 0.278, 0.1771], ["O", 0.9382, 0.9133, 0.8617], ["O", 0.3745, 0.5239, 0.2064], ["Be", 0.9341, 0.2815, 0.3617], ["Be", 0.1121, 0.3068, 0.1951], ["Be", 0.1438, 0.1416, 0.3859], ["O", 0.9194, 0.5563, 0.1745], ["O", 0.9784, 0.1691, 0.9212], ["Hf", 0.1218, 0.4654, 0.6869], ["O", 0.59, 0.6818, 0.6446], ["Be", 0.5926, 0.7622, 0.7713], ["O", 0.6502, 0.5327, 0.8351], ["O", 0.6215, 0.2821, 0.1894], ["O", 0.8363, 0.1135, 0.1084], ["O", 0.6256, 0.1056, 0.6439], ["Be", 0.211, 0.7706, 0.2737], ["O", 0.8719, 0.2012, 0.6973], ["O", 0.8659, 0.5877, 0.9512], ["Be", 0.626, 0.6385, 0.1814], ["Be", 0.0076, 0.9019, 0.7302], ["O", 0.8527, 0.4016, 0.3903], ["O", 0.1063, 0.983, 0.0092], ["Be", 0.1968, 0.9628, 0.7193], ["Be", 0.4006, 0.8719, 0.6527], ["O", 0.4705, 0.2342, 0.9725], ["Be", 0.6049, 0.0051, 0.7513], ["Be", 0.3246, 0.3901, 0.2266], ["Be", 0.4649, 0.5057, 0.0958], ["O", 0.0562, 0.5183, 0.855], ["O", 0.2292, 0.4378, 0.5277], ["O", 0.0764, 0.0255, 0.6924], ["Be", 0.0616, 0.9032, 0.4248], ["Be", 0.9685, 0.2525, 0.8075], ["Be", 0.2666, 0.5972, 0.1263], ["O", 0.5578, 0.0781, 0.1257], ["Be", 0.6764, 0.7822, 0.968], ["Be", 0.7836, 0.3286, 0.9259], ["Be", 0.5414, 0.5757, 0.9095], ["O", 0.0916, 0.2701, 0.7296], ["Be", 0.824, 0.8619, 0.7785], ["O", 0.703, 0.9232, 0.0159], ["O", 0.7448, 0.9255, 0.264], ["O", 0.7321, 0.7647, 0.8353], ["Be", 0.9167, 0.5115, 0.8299], ["O", 0.2004, 0.3742, 0.2776], ["O", 0.5403, 0.8803, 0.7045], ["Be", 0.687, 0.9443, 0.4008], ["O", 0.1495, 0.6513, 0.2043], ["O", 0.1367, 0.1909, 0.1273], ["Be", 0.5671, 0.1057, 0.521], ["Be", 0.5598, 0.5954, 0.4155], ["O", 0.0907, 0.0325, 0.4504], ["Be", 0.2763, 0.1766, 0.1881], ["O", 0.354, 0.7578, 0.2877], ["Be", 0.3611, 0.4811, 0.5314], ["O", 0.7811, 0.3931, 0.0494], ["O", 0.0421, 0.4998, 0.3736], ["O", 0.4144, 0.5913, 0.4549], ["Be", 0.9436, 0.493, 0.4828], ["O", 0.3209, 0.7439, 0.651], ["O", 0.2765, 0.4281, 0.7942], ["O", 0.9258, 0.8603, 0.4139], ["O", 0.9754, 0.3264, 0.2134], ["Be", 0.3659, 0.3565, 0.7116], ["Hf", 0.0028, 0.1413, 0.5814], ["Be", 0.5009, 0.2308, 0.1147], ["O", 0.9077, 0.8237, 0.6569], ["O", 0.2106, 0.5067, 0.0287], ["O", 0.645, 0.5105, 0.4679], ["O", 0.6953, 0.7284, 0.1045], ["Be", 0.7692, 0.0895, 0.6587], ["Be", 0.392, 0.7085, 0.5384], ["O", 0.4359, 0.5018, 0.9605], ["O", 0.9652, 0.8265, 0.199], ["Be", 0.4397, 0.7678, 0.9964], ["Be", 0.2161, 0.9894, 0.0936], ["Be", 0.576, 0.1715, 0.9083], ["Hf", 0.0494, 0.5948, 0.024], ["O", 0.1418, 0.8441, 0.7771], ["O", 0.4297, 0.1166, 0.5035], ["O", 0.9135, 0.6329, 0.4901], ["Be", 0.4157, 0.6304, 0.3009], ["Be", 0.3644, 0.1134, 0.6265], ["Hf", 0.6996, 0.1266, 0.2396], ["Hf", 0.8315, 0.0622, 0.9302], ["O", 0.3399, 0.7026, 0.0606], ["O", 0.6391, 0.0755, 0.402], ["Hf", 0.0028, 0.6828, 0.3355], ["O", 0.0622, 0.2552, 0.4319], ["Be", 0.7433, 0.4168, 0.4737], ["O", 0.074, 0.7631, 0.9955], ["Be", 0.8453, 0.89, 0.5376], ["Be", 0.3758, 0.0807, 0.3808], ["O", 0.2106, 0.8753, 0.1715], ["Be", 0.0753, 0.8517, 0.1093], ["Be", 0.6667, 0.3925, 0.1239], ["Hf", 0.6202, 0.5045, 0.6567], ["O", 0.8585, 0.0358, 0.5558], ["O", 0.3208, 0.9867, 0.6704], ["Be", 0.5905, 0.8156, 0.5758], ["O", 0.7546, 0.9904, 0.7714], ["O", 0.9672, 0.4158, 0.6021], ["Be", 0.1076, 0.137, 0.9876], ["O", 0.4526, 0.4355, 0.6328], ["Be", 0.9167, 0.1982, 0.1857], ["O", 0.329, 0.2256, 0.6984], ["Be", 0.7197, 0.8588, 0.1408], ["O", 0.7038, 0.861, 0.5065], ["O", 0.3285, 0.0713, 0.0942], ["O", 0.8621, 0.1717, 0.3158], ["O", 0.5361, 0.722, 0.909], ["O", 0.7355, 0.373, 0.6068], ["O", 0.558, 0.661, 0.2976], ["O", 0.5487, 0.0384, 0.8812], ["Be", 0.1476, 0.4019, 0.406]]}, "structure_after_r2scan": {"lattice_angstrom": [[11.025, -0.298, -0.103], [-0.298, 11.284, -0.158], [-0.103, -0.158, 10.877]], "sites_fractional": [["O", 0.6073, 0.5087, 0.1407], ["Be", 0.2164, 0.2354, 0.7833], ["Be", 0.0695, 0.8778, 0.9123], ["Be", 0.4386, 0.005, 0.1609], ["Be", 0.884, 0.8848, 0.2878], ["Be", 0.3517, 0.1613, 0.9739], ["Be", 0.2984, 0.472, 0.9301], ["Be", 0.8479, 0.3404, 0.6692], ["O", 0.8694, 0.3689, 0.822], ["O", 0.8382, 0.5849, 0.7212], ["O", 0.141, 0.7938, 0.395], ["O", 0.4507, 0.8846, 0.0684], ["O", 0.2297, 0.1729, 0.9056], ["O", 0.7197, 0.1981, 0.9093], ["Be", 0.1826, 0.7387, 0.6949], ["Be", 0.4204, 0.8626, 0.3656], ["Be", 0.8231, 0.5217, 0.0665], ["Be", 0.5644, 0.9778, 0.0088], ["O", 0.2683, 0.1475, 0.325], ["O", 0.422, 0.9802, 0.3021], ["Be", 0.9413, 0.4497, 0.2709], ["Be", 0.7691, 0.6267, 0.84], ["O", 0.4542, 0.8309, 0.4989], ["O", 0.0851, 0.6423, 0.6542], ["Be", 0.3417, 0.81, 0.142], ["Be", 0.9295, 0.6689, 0.6321], ["O", 0.387, 0.292, 0.1761], ["O", 0.9392, 0.9142, 0.8619], ["O", 0.377, 0.5313, 0.2068], ["Be", 0.9391, 0.2858, 0.3668], ["Be", 0.1152, 0.3149, 0.1915], ["Be", 0.1469, 0.1505, 0.3834], ["O", 0.9161, 0.5567, 0.1795], ["O", 0.9807, 0.1697, 0.9171], ["Hf", 0.1193, 0.4671, 0.6872], ["O", 0.5897, 0.6799, 0.6338], ["Be", 0.5903, 0.7569, 0.7663], ["O", 0.6431, 0.5361, 0.8389], ["O", 0.6274, 0.2792, 0.1994], ["O", 0.8398, 0.1102, 0.1118], ["O", 0.6278, 0.096, 0.6467], ["Be", 0.2122, 0.7714, 0.2738], ["O", 0.8701, 0.1987, 0.6873], ["O", 0.8633, 0.5862, 0.9513], ["Be", 0.6303, 0.639, 0.1897], ["Be", 0.0083, 0.9018, 0.7284], ["O", 0.8507, 0.3996, 0.385], ["O", 0.107, 0.9855, 0.0119], ["Be", 0.2, 0.9667, 0.7197], ["Be", 0.4007, 0.8747, 0.6522], ["O", 0.4796, 0.2304, 0.9751], ["Be", 0.6058, 0.9987, 0.7525], ["Be", 0.3289, 0.3989, 0.2308], ["Be", 0.4711, 0.4988, 0.1036], ["O", 0.05, 0.5202, 0.8528], ["O", 0.2317, 0.4476, 0.5331], ["O", 0.0796, 0.0228, 0.685], ["Be", 0.0659, 0.9044, 0.4226], ["Be", 0.9661, 0.2518, 0.8031], ["Be", 0.2678, 0.595, 0.1263], ["O", 0.5624, 0.0719, 0.127], ["Be", 0.6704, 0.7798, 0.9666], ["Be", 0.7841, 0.3224, 0.9265], ["Be", 0.5316, 0.5766, 0.905], ["O", 0.0899, 0.2708, 0.7254], ["Be", 0.8234, 0.8581, 0.7788], ["O", 0.6979, 0.9188, 0.0154], ["O", 0.7514, 0.9254, 0.2659], ["O", 0.7313, 0.7607, 0.836], ["Be", 0.9084, 0.5078, 0.8264], ["O", 0.2051, 0.3813, 0.2815], ["O", 0.5413, 0.8731, 0.7062], ["Be", 0.6956, 0.9457, 0.4034], ["O", 0.1481, 0.652, 0.2027], ["O", 0.1404, 0.1989, 0.1263], ["Be", 0.5692, 0.1021, 0.5219], ["Be", 0.5654, 0.6036, 0.4232], ["O", 0.0902, 0.037, 0.4377], ["Be", 0.2785, 0.1857, 0.1875], ["O", 0.3559, 0.7595, 0.284], ["Be", 0.367, 0.4892, 0.5357], ["O", 0.7775, 0.3926, 0.0492], ["O", 0.0448, 0.5028, 0.3773], ["O", 0.4151, 0.5969, 0.4564], ["Be", 0.9402, 0.4918, 0.4813], ["O", 0.3167, 0.7461, 0.6525], ["O", 0.2741, 0.4261, 0.7953], ["O", 0.9287, 0.8523, 0.4165], ["O", 0.9784, 0.3278, 0.2117], ["Be", 0.3661, 0.3621, 0.7088], ["Hf", 0.0047, 0.1366, 0.5771], ["Be", 0.5033, 0.2395, 0.1193], ["O", 0.9047, 0.8168, 0.6573], ["O", 0.2033, 0.501, 0.0311], ["O", 0.6446, 0.5082, 0.4594], ["O", 0.6911, 0.7278, 0.1039], ["Be", 0.7705, 0.0809, 0.6559], ["Be", 0.3877, 0.7114, 0.5386], ["O", 0.4345, 0.4996, 0.9678], ["O", 0.9654, 0.8229, 0.1987], ["Be", 0.4316, 0.7661, 0.9884], ["Be", 0.219, 0.9886, 0.0953], ["Be", 0.5802, 0.164, 0.9115], ["Hf", 0.0494, 0.5975, 0.0249], ["O", 0.1414, 0.8497, 0.7766], ["O", 0.4333, 0.1193, 0.5054], ["O", 0.9063, 0.6274, 0.4878], ["Be", 0.4201, 0.6386, 0.3042], ["Be", 0.3684, 0.1166, 0.6296], ["Hf", 0.7025, 0.1255, 0.2428], ["Hf", 0.8339, 0.0583, 0.9315], ["O", 0.3307, 0.7005, 0.0524], ["O", 0.6418, 0.0697, 0.4039], ["Hf", 0.0002, 0.6808, 0.3375], ["O", 0.0674, 0.259, 0.4353], ["Be", 0.7356, 0.412, 0.4627], ["O", 0.0708, 0.7635, 0.9914], ["Be", 0.845, 0.8805, 0.5374], ["Be", 0.3746, 0.085, 0.3806], ["O", 0.212, 0.8743, 0.1698], ["Be", 0.0742, 0.8485, 0.1103], ["Be", 0.6714, 0.3907, 0.1358], ["Hf", 0.6353, 0.5086, 0.6535], ["O", 0.8584, 0.0246, 0.5534], ["O", 0.327, 0.9893, 0.6741], ["Be", 0.5885, 0.8147, 0.5731], ["O", 0.7558, 0.9832, 0.77], ["O", 0.9621, 0.4166, 0.6011], ["Be", 0.1107, 0.1395, 0.9863], ["O", 0.4567, 0.4427, 0.6357], ["Be", 0.9232, 0.1958, 0.1913], ["O", 0.3284, 0.2301, 0.6949], ["Be", 0.7168, 0.8587, 0.1414], ["O", 0.7023, 0.8553, 0.502], ["O", 0.33, 0.0775, 0.0955], ["O", 0.8693, 0.1716, 0.3233], ["O", 0.5288, 0.7196, 0.9036], ["O", 0.729, 0.3672, 0.5971], ["O", 0.5636, 0.6714, 0.3055], ["O", 0.5469, 0.0334, 0.8809], ["Be", 0.1513, 0.4118, 0.4089]]}, "run_times": ["r²SCAN and HSE06 on the channel's crystal in our DFT code (4 atoms): 11 s on 16 vCPUs (Intel Xeon).", "melt, quench and vibrations of the glass with PET-MAD, 6 runs (141 atoms): 4,063 to 6,472 s each on 4 vCPUs (AMD EPYC).", "r²SCAN relaxation of the glass in our DFT code, 6 runs (141 atoms): 141 to 442 s each on 16 vCPUs (AMD EPYC, Intel Xeon).", "levels of the glass in our DFT code, once with HSE06 and twice with dielectric-dependent PBE0, 6 runs (141 atoms): 190 to 374 s each on 16 vCPUs (AMD EPYC).", "melt and quench of the insulator on the channel with PET-MAD, 10 runs (324 atoms): 1,219 to 5,759 s each on 16 vCPUs (AMD EPYC, Intel Xeon).", "r²SCAN relaxation of the stack in our DFT code, 10 runs (414 atoms): 370 to 693 s each on 16 vCPUs (AMD EPYC, Intel Xeon)."]}